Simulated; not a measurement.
{"subject": "γ-InSe with Ge on 6.25% of the In sites (1.1×10²¹ cm⁻³)", "series": ["Dopants on 6.25% of the In sites of γ-InSe (1.1×10²¹ cm⁻³)", "Ge on In in γ-InSe"], "host": {"name": "γ-InSe", "space_group": "R3m", "conventional_vectors_ang": {"a": [4.019, 0.0, 0.0], "b": [-2.01, 3.481, 0.0], "c": [0.0, 0.0, 25.252]}, "about": "Its lattice was relaxed beforehand in our DFT code, with r²SCAN+rVV10. It's the bulk layered crystal, and not a monolayer. Where the cell has several layers, only one holds a dopant.", "conduction_edge_at": "Z", "valence_edge_at": "Z"}, "cell": {"about": "One neutral dopant in a periodic cell with the undoped lattice, so the dopants form an ordered array, all of them substitutional, with no pairs, clusters or compensating defects. It doesn't show whether so much can be dissolved, or how much of it would be active in a real sample. In particular, one neutral dopant can't form a negative DX centre by taking another's electron.", "formula": "In15Se16Ge", "nearest_dopants_apart_ang": 8.0, "vectors_ang": [[-8.038, 0.0, 0.0], [-4.019, -6.961, 0.0], [0.0, -4.641, 16.835]]}, "structure": {"method": "r²SCAN+rVV10 in VASP 6.6.1 (our patched build), on a k-mesh of 4×4×4, shifted off Γ, with our own optimiser. PBEsol first relaxed 12 starts with no symmetry in a cell of 64 atoms: the dopant on each of the 2 distinct sites, and on the best one or two, with its neighbours moved out or in, with a bond broken in either of two ways, and shaken. r²SCAN+rVV10 then relaxed the lowest few there, each with the symmetry that it nearly had, and the best once more with no symmetry and a bond stretched. The lowest, and up to three others that might be lower at this concentration, were then relaxed in this cell. A form with less symmetry is taken only if it's lower by about 0.03 eV. In r²SCAN+rVV10, a dopant whose valence differs from the replaced atom's began with a moment, and unless one is given lost it, or was lower without it. A hybrid's own relaxation, which wasn't run, might trap a carrier that this leaves free.", "site": "In 3a, beside 3 Se and 1 In (in its layer's upper half, along z)", "point_group": "3m", "keeps_the_site's_symmetry": true, "dopant's_move_ang": 0.16, "bonds_ang": ["Se 2.546", "Se 2.546", "Se 2.546", "In 2.824"], "the_replaced_atom's_bonds_ang": ["Se 2.645", "Se 2.645", "Se 2.645", "In 2.787"], "atoms_near_the_dopant_ang": ["Ge 0.000 0.000 0.000", "Se -1.998 -1.154 1.075", "Se 0.000 2.308 1.075", "Se 1.998 -1.154 1.075", "In 0.000 0.000 -2.824"], "other_forms": [{"energy_over_it_eV": 0.01, "site": "In 3a, beside 3 Se and 1 In (in its layer's lower half, along z)", "point_group": "3m", "keeps_the_site's_symmetry": true, "dopant's_move_ang": 0.16, "bonds_ang": ["Se 2.546", "Se 2.546", "Se 2.546", "In 2.826"]}], "notes": ["Another site or form lies close, and the other methods might prefer it."]}, "lattice_strain": {"method": "r²SCAN+rVV10 in VASP 6.6.1 (our patched build): the doped cell's stress, less the undoped cell's and corrected for the plane waves' cutoff and the forces left on its atoms, over the host's stiffness. This is the strain that would free the cell, to first order, averaged over the dopant's orientations. It includes the free carriers' own effect. The bands below are at the undoped lattice, and the gap's further change is the undoped host's under this strain, in r²SCAN+rVV10.", "known_error": "Against measured lattices, for 17 dopants in Si, Ge, diamond, GaAs, GaSb and two oxides, the median error in the strain over the dopants' density was 0.25 Å³, or 9%, with every sign right, which passed our check. In those oxides, Nb's in SrTiO₃ was 1% too large, and Sn's in In₂O₃ 37% too small. It has no layered host.", "mean_linear_strain_percent": -0.119, "by_axis_percent": {"across c": -0.062, "along c": -0.232}, "linear_strain_over_the_dopants'_density_ang3": -1.12, "gap's_further_change_eV": -0.003}, "bands": {"method": "Each method is a self-consistent run in VASP 6.6.1 (our patched build) on the structure above, with a Gaussian smearing of 0.08 eV and no spin–orbit coupling. Our own script unfolds its orbitals by projecting them on the host's Bloch states. A doped cell's band edge is where most of the weight of the host's edge state has gone, so the dopant's own states may lie in the gap beyond it. Where the dopant splits degenerate states, an edge or valley is the mean of those that fold onto one k-point of the cell. Changes are from the same cell with no dopant, and an edge's own shift is against the mean potential at the cores of the host's atoms beyond the dopant's neighbours. A share on an atom is that of the weight within all the atoms' spheres. Carriers count as free where over half of their orbital (or 35%, if that gives a whole number of them) lies on the host's few states nearest the edge, or nearly all on its nearest dozen, and the edge itself holds some. Two filled orbitals that share one such state evenly count as one. The plane waves reach 430 eV, with the PAW files Ge_d_GW, In_d_GW and Se_GW. Levels are from the doped cell's valence edge, and their ranges are over the k-points that were run. The dopant's own are the states with over a quarter of their weight on it, within the energies that were looked at. For these levels, an edge that isn't well defined is taken as the undoped cell's, aligned by the potential at the cores, or, in a cell with no free carriers or partly filled band, as its lowest empty level, if that is higher.", "known_error": "Which of a dopant's carriers are bound, and its own levels, weren't checked against measurements, and one dopant in a cell can't be a mixture of charge states. Mo on 6.25% of In₂O₃'s In sites has no free electrons here in HSE06, though measured Mo-doped films have 2 to 5×10²⁰ cm⁻³. In our tests on F in ZnO and Al in Si, a cutoff of 620 eV with finer grids moved the meta-GGAs' change of gap, Fermi level and mass by at most 1%. For Al in 54 atoms of Si, a finer k-mesh moved HSE06's by 3%, 1% and under 1%. The array's shape matters. For 147 dopants in two shapes of cell, scaled to one concentration, r²SCAN's change of gap differed by a median of 0.012 eV (28% of it), and for one in ten by over 0.04 eV, or more than its own size. ", "r²SCAN, a meta-GGA": {"k_mesh": "6×6×6, shifted off Γ", "spin": "It was started with a moment, and lost it.", "outcome": "The dopant mixes so strongly with the host's conduction band that its electrons are neither clearly free nor clearly bound, so they are given no number, Fermi level or mass.", "undoped_gap_eV": 0.814, "conduction_edge": {"note": "It isn't well defined, since the dopant spreads its weight over levels that lie well apart.", "split_between": [{"shift_eV": -0.632, "weight_percent": 38}, {"shift_eV": 0.202, "weight_percent": 59}]}, "valence_edge": {"shift_eV": -0.039, "weight_kept_percent": 99, "on_the_dopant_percent": 1.2}, "notes": ["It may also have a state with a moment, as another method does. Their energies weren't compared."]}, "TASK, a meta-GGA made for band gaps": {"k_mesh": "6×6×6, shifted off Γ", "spin": "It was started with a moment, and the array's moments are all parallel. An edge's level is the two spins' mean.", "outcome": "The dopant mixes so strongly with the host's conduction band that its electrons are neither clearly free nor clearly bound, so they are given no number, Fermi level or mass.", "moment_bohr_magnetons": {"in_the_dopant's_sphere": 0.11, "in_its_neighbours'": 0.2}, "undoped_gap_eV": 1.502, "conduction_edge": {"note": "It isn't well defined, since the dopant spreads its weight over levels that lie well apart.", "split_in_the_minority_spin_between": [{"shift_eV": -0.749, "weight_percent": 30}, {"shift_eV": 0.154, "weight_percent": 65}]}, "valence_edge": {"shift_eV": -0.04, "weight_kept_percent": 99, "on_the_dopant_percent": 1.2, "minority_spin_over_majority_eV": 0.019}, "impurity_bands_in_the_gap": [{"spin": "majority", "mean_eV": 1.11, "range_eV": [0.47, 1.4], "filled_percent": 79, "on_the_dopant_percent": 25, "on_its_neighbours_percent": 52, "can_hold_electrons": 1}, {"spin": "minority", "mean_eV": 1.44, "range_eV": [0.79, 1.73], "filled_percent": 21, "on_the_dopant_percent": 25, "on_its_neighbours_percent": 51, "can_hold_electrons": 1}], "energies_looked_at_eV": [-1.1, 4.1]}, "LAK, a meta-GGA made for gaps and bonding": {"k_mesh": "6×6×6, shifted off Γ", "spin": "It was started with a moment, and the array's moments are all parallel. An edge's level is the two spins' mean.", "outcome": "The dopant mixes so strongly with the host's conduction band that its electrons are neither clearly free nor clearly bound, so they are given no number, Fermi level or mass.", "moment_bohr_magnetons": {"in_the_dopant's_sphere": 0.1, "in_its_neighbours'": 0.24}, "undoped_gap_eV": 1.152, "conduction_edge": {"note": "It isn't well defined, since the dopant spreads its weight over levels that lie well apart.", "split_in_the_minority_spin_between": [{"shift_eV": -0.603, "weight_percent": 36}, {"shift_eV": 0.174, "weight_percent": 59}]}, "valence_edge": {"shift_eV": -0.039, "weight_kept_percent": 99, "on_the_dopant_percent": 1.2, "minority_spin_over_majority_eV": 0.02}, "impurity_bands_in_the_gap": [{"spin": "majority", "mean_eV": 0.96, "range_eV": [0.27, 1.27], "filled_percent": 79, "on_the_dopant_percent": 25, "on_its_neighbours_percent": 53, "can_hold_electrons": 1}], "energies_looked_at_eV": [-1.1, 3.5]}, "no_result": {"HSE06": "It wasn't run in this cell."}}, "run_times": ["PBEsol relaxation of a doped cell in VASP, 12 runs (64 atoms): 182 to 380 s each on 16 vCPUs (AMD EPYC, Intel Xeon).", "r²SCAN+rVV10 relaxation of a doped cell in VASP, 7 runs (32 to 64 atoms): 293 to 10,360 s each on 32 vCPUs (AMD EPYC, Intel Xeon).", "r²SCAN bands of the doped cell in VASP, 2 runs (32 atoms): 1,667 to 2,239 s each on 32 vCPUs (AMD EPYC).", "r²SCAN+rVV10 stress of the doped cell in VASP (32 atoms): 2,711 s on 32 vCPUs (AMD EPYC).", "r²SCAN+rVV10 stress of the undoped cell in VASP (32 atoms): 1,902 s on 32 vCPUs (Intel Xeon).", "r²SCAN bands of the undoped cell in VASP (32 atoms): 849 s on 32 vCPUs (AMD EPYC).", "TASK bands of the doped cell in VASP (32 atoms): 2,477 s on 32 vCPUs (AMD EPYC).", "TASK bands of the undoped cell in VASP (32 atoms): 1,107 s on 32 vCPUs (AMD EPYC).", "LAK bands of the doped cell in VASP (32 atoms): 1,382 s on 32 vCPUs (Intel Xeon).", "LAK bands of the undoped cell in VASP (32 atoms): 1,081 s on 32 vCPUs (Intel Xeon)."]}